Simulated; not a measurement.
{"step": "CCO* → CO* + C*", "face": "Rh(211)", "about": "Part of a network of reactions for the thermal atomic layer deposition of Rh on itself. The slab was cut from the crystal at rev-vdW-DF2's lattice (a = 3.811 Å), and is 8.4 Å thick, with its lowest 50% of atoms held. It has (111) terraces three atoms wide, between (100) steps. In rev-vdW-DF2's tests of this slab with Cl, CO and an adatom, a finer k-mesh than the energies' moved an energy of adsorption by up to 0.02 eV (1.3%), a wider cell (where the site was the same) by 0.006 eV (0.4%), and more held layers by 0.03 eV (1.7%), where the percentages are of those energies' mean size. The clean slab has no moment in rev-vdW-DF2, but r²SCAN+rVV10 has a magnetic state that is 2 meV an atom lower, which isn't used.", "method": "Plane-wave PAW DFT in our DFT code. rev-vdW-DF2 made the structures and vibrations, from starts that learned potentials proposed, and r²SCAN+rVV10, optB88-vdW and RPBE are single points on those structures. optB88-vdW is close kin to rev-vdW-DF2, so their agreement shows little, and RPBE has no dispersion, so it binds large fragments too weakly. A star marks what is adsorbed. Each fragment is alone in its cell on a clean face, where a film that grows is crowded and rough. Energies are electronic, with no zero-point energy unless they say so. The slab is Rh72, with its lowest 36 atoms held, in a cell of 1.07 nm² by 25 Å, with a dipole correction. Its k-mesh is 2×2 shifted for structures and 3×3 for energies, which are extrapolated from a Gaussian smearing of 0.2 eV. Each energy had a search for lower electronic states. rev-vdW-DF2's also tested for a magnet, and the other methods have spin only where it found one. Wavenumbers are with the slab held still, so by the reduced mass the stretch of a bond to one of its atoms is too low, by up to about half where that atom is much the lighter. Reactants and products are each at their lowest found, and apart, from runs that aren't among those timed here. Atoms count as bonded within 1.22 times the sum of their covalent radii plus 0.1 Å, and hollows of different stacking aren't told apart.", "search": "The learned potential PET-MAD began 18 scans and 40 guesses with the bonds half made, and refined the lowest, which it also tried at 24 other places. Another learned potential climbed from 32 copies of the lowest tops. DFT tried 3 of the lowest paths, and a lower one may exist. Moves between sites and conformers are taken to be faster than the step. One calculator jumped between all these structures, which is the likely cause of any warning on its trajectory's energy.", "known_errors": ["Against 15 barriers of small molecules on Ru, Rh, Ir and NiAl, derived from measurements (three are those of functionals that match molecular beams, one of them RPBE), the mean absolute error was 0.41 eV (46% of the mean size) in rev-vdW-DF2, 0.50 (55%) in r²SCAN+rVV10, 0.35 (39%) in optB88-vdW and 0.16 (18%) in RPBE. On average rev-vdW-DF2 put the 7 from the gas 0.56 eV (77%) too low, the 5 splittings on the surface 0.29 eV (31%) too low and the 3 recombinations 0.28 eV (22%) too high. In rev-vdW-DF2, 29 differences between them of over 0.2 eV (0.87 on average) were 58% off, and 86% had the right sign. So rev-vdW-DF2 missed our pass mark (0.2 eV and 25%, with differences under 50% off and 85% right in sign). RPBE met it. Trends between faces are barely tested. No measured case had a halogen, a precursor or a large ligand, or was on Mo or a silicide.", "No measured case had B, Si, P, a bare cluster or a C–C scission, and the error in an energy of formation grows with each atom.", "A random 162 steps were searched again on PET-MAD alone, about three times as hard and from another seed. In rev-vdW-DF2 its top was over 0.1 eV lower (about 14% of a typical barrier) in 24, and that much higher in 11. Only 10 of the lower ones were converged saddles that lead to the products, and those were at most 0.5 eV lower.", "As a test of the program alone, VASP made r²SCAN+rVV10 single points on the same structures for 1099 steps of smaller fragments without spin. Its barriers differed from our DFT code's by a mean 0.004 eV (0.6% of their mean size), and by at most 0.03."], "outcome": "The top is a saddle that was converged on DFT's forces, with a negative curvature along its mode. DFT relaxations from its two sides gave the structures before and after it. Those could stop at 0.05 eV/Å, so either may be a shelf and no true minimum.", "top_above_the_reactants_eV": {"rev-vdW-DF2": 0.45, "r²SCAN+rVV10": 0.47, "optB88-vdW": 0.45, "RPBE": 0.44, "range": "0.03 eV, 7% of their mean size (0.02 eV without RPBE)"}, "reaction_energy_eV": {"rev-vdW-DF2": -0.96, "r²SCAN+rVV10": -1.08, "optB88-vdW": -0.93, "RPBE": -1.0, "range": "0.15 eV, 15% of their mean size (0.15 eV without RPBE)", "signs": "agree"}, "rates": {"about": "By transition-state theory, at kT/h over the highest in free energy of the top and the two sides, with no tunnelling, diffusion or count of equivalent paths. Where two fragments meet, a constant is per site, and is to be multiplied by both coverages. The adsorbate's atoms vibrate harmonically on a rigid slab, with imaginary modes and those under 50 cm⁻¹ raised to that, which understates the entropy of what is loosely bound.", "°C": [200, 300, 400], "forward": {"rev-vdW-DF2_zero_point_change_to_the_top_eV": -0.04, "rev-vdW-DF2_prefactor_over_the_top_at_300_°C_per_s": "1.3e+13", "log10_rate_constant_per_s": {"rev-vdW-DF2": [8.7, 9.5, 10.1], "r²SCAN+rVV10": [8.5, 9.4, 10.0], "optB88-vdW": [8.7, 9.5, 10.1], "RPBE": [8.8, 9.6, 10.2], "range": [0.3, 0.2, 0.2], "range_without_RPBE": [0.2, 0.1, 0.1]}}, "backward": {"rev-vdW-DF2_zero_point_change_to_the_top_eV": -0.03, "rev-vdW-DF2_prefactor_over_the_top_at_300_°C_per_s": "6.8e+12", "log10_rate_constant_per_s": {"rev-vdW-DF2": [-2.0, 0.7, 2.5], "r²SCAN+rVV10": [-3.4, -0.5, 1.5], "optB88-vdW": [-1.6, 0.9, 2.7], "RPBE": [-2.3, 0.4, 2.3], "range": [1.8, 1.4, 1.2], "range_without_RPBE": [1.8, 1.4, 1.2]}}}, "in_rev-vdW-DF2": {"apart": {"CCO*": "C to 3 Rh; C to 2 Rh", "C*": "C to 5 Rh", "CO*": "C to 2 Rh"}, "along_the_path": {"before": {"eV_against_the_top_on_the_structures_mesh": -0.41, "parting_C1–C2_Å": 1.46, "bonded": "C to 4 Rh; C to 1 Rh"}, "top": {"eV_against_the_top_on_the_structures_mesh": 0.0, "parting_C1–C2_Å": 1.9, "bonded": "C to 4 Rh; C to 1 Rh"}, "after": {"eV_against_the_top_on_the_structures_mesh": -1.1, "parting_C1–C2_Å": 3.36, "bonded": "C to 5 Rh; C to 1 Rh"}}, "at_the_top": {"bonds_to_the_slab_Å": {"C1–Rh(s)": [2.05, 2.05, 2.06, 2.06], "C2–Rh(s)": [1.96]}, "own_bonds_Å": {"C1–C2": 1.9, "C2–O3": 1.17}, "bader_charge_e": -0.58, "bader_charges_e": {"C1": -0.46, "C2": 0.95, "O3": -1.08}, "work_function_eV": {"clean": 5.15, "with_it": 5.43}, "d_band_centre_of_the_bonded_atoms_when_clean_eV": -1.76, "largest_move_of_a_slab_atom_Å": 0.18, "wavenumbers_cm-1": "543i 49 159 301 386 396 444 497 1819", "structure_Å": "C1 0.00 0.00 0.03; C2 1.03 1.27 1.00; O3 1.00 1.22 2.17; Rh(s) -0.63 1.39 -1.37; Rh(s) 1.48 -0.34 -1.37; Rh(s) -2.02 -0.34 0.05; Rh(s) 0.07 -2.05 0.05; Rh(s) 1.80 2.20 -0.55"}}, "run_times": ["a search for a fragment's poses with the learned potential PET-MAD (75 atoms): 156 s on 16 vCPUs (AMD EPYC).", "a search for a step's saddles with the learned potential PET-MAD (75 atoms): 691 s on 16 vCPUs (AMD EPYC).", "rev-vdW-DF2 search for a saddle and its ends in our DFT code, with the learned potential PET-MAD choosing the steps (75 atoms): 790 s on 16 vCPUs (AMD EPYC).", "rev-vdW-DF2 relaxation of a slab in our DFT code (72 atoms): 34 s on 16 vCPUs (AMD EPYC).", "rev-vdW-DF2 single point on a slab in our DFT code, with a search for lower electronic states, 3 runs (72 to 75 atoms): 25 to 363 s each on 16 vCPUs (AMD EPYC).", "r²SCAN+rVV10 single point on a slab in our DFT code, with a search for lower electronic states, 2 runs (72 to 75 atoms): 122 to 355 s each on 16 vCPUs (AMD EPYC, Intel Xeon).", "optB88-vdW single point on a slab in our DFT code, with a search for lower electronic states, 2 runs (72 to 75 atoms): 38 to 60 s each on 16 vCPUs (AMD EPYC).", "RPBE single point on a slab in our DFT code, with a search for lower electronic states, 2 runs (72 to 75 atoms): 29 to 63 s each on 16 vCPUs (AMD EPYC).", "searches for saddles and their ends with a learned potential, and not DFT (75 atoms): 23 s on one shared H100.", "rev-vdW-DF2 force constants of an adsorbate by finite differences in our DFT code (75 atoms): 969 s on 16 vCPUs (Intel Xeon)."]}